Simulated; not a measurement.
{"material": "amorphous Si₉₅Zr₅ oxynitride with 95% N", "nominal_atomic_percent": {"N": 54.68, "O": 2.88, "Si": 40.32, "Zr": 2.12}, "how_its_cells_were_made": "The learned potential PET-MAD-S 1.6 cooled 6 melts of about 99 atoms (starting temperature 3600 to 4300 K) at 80 to 94 K/ps, with its pressure corrected to DFT's, to 45% of their starting temperature, and then to 300 K in a few ps. VASP, in r²SCAN+rVV10 without spin, then relaxed each glass's atoms and volume at 0 K. Springs kept the hot anions from pairing. So fast a quench leaves more disorder than a real glass has, and the composition may really crystallise or unmix.", "cell": "Number 1 of 6. One cell's values scatter about the glass's.", "atoms_in_the_cell": {"N": 54, "O": 3, "Si": 40, "Zr": 2}, "structure": {"method": "A learned potential's quench, last relaxed in r²SCAN+rVV10 by our DFT code.", "cubic_cell_side_angstrom": 10.252, "positions_angstrom": {"N": [[6.24, 4.01, 1.85], [7.68, 10.11, 7.76], [7.7, 3.24, 8.52], [1.45, 6.53, 7.19], [6.34, 1.79, 6.86], [0.08, 9.52, 9.49], [5.01, 8.33, 3.75], [3.49, 2.22, 8.18], [5.06, 4.23, 9.39], [2.09, 1.63, 2.57], [4.1, 0.59, 6.2], [3.86, 8.2, 0.91], [1.09, 7.14, 0.4], [5.12, 1.73, 3.21], [6.72, 7.91, 6.73], [8.79, 7.51, 8.67], [8.69, 3.34, 0.86], [1.19, 4.97, 2.05], [0.66, 4.13, 6.98], [3.52, 3.84, 3.24], [2.74, 6.96, 3.07], [3.84, 5.28, 1.07], [2.09, 2.2, 5.24], [0.26, 0.47, 4.32], [7.29, 5.52, 9.97], [2.4, 9.25, 4.71], [7.89, 7.57, 3.96], [6.26, 5.19, 7.14], [7.61, 1.72, 2.73], [1.18, 0.35, 7.01], [9.4, 8.71, 6.08], [6.17, 8.28, 9.75], [8.68, 5.51, 2.32], [4.47, 3.5, 5.91], [4.08, 2.41, 0.82], [5.69, 5.88, 4.88], [6.12, 9.73, 1.76], [10.01, 3.11, 3.39], [6.34, 6.93, 2.13], [6.96, 3.36, 4.69], [2.12, 0.84, 9.91], [9.74, 1.89, 8.88], [8.88, 1.59, 6.19], [2.81, 8.82, 8.46], [6.85, 0.24, 4.7], [4.89, 0.09, 9.51], [10.02, 1.06, 1.3], [4.13, 6.81, 8.65], [1.6, 9.37, 1.99], [10.04, 4.9, 9.49], [8.58, 7.85, 0.86], [2.19, 4.86, 9.39], [10.06, 5.86, 4.73], [3.95, 7.44, 6.1]], "O": [[7.78, 0.51, 10.23], [0.07, 8.13, 3.59], [2.29, 4.97, 5.04]], "Si": [[5.59, 6.68, 6.5], [6.39, 0.51, 3.08], [9.9, 7.95, 10.01], [2.53, 0.42, 5.73], [0.97, 1.99, 3.89], [6.24, 7.08, 3.87], [6.57, 4.54, 8.68], [2.3, 7.88, 1.54], [4.62, 2.08, 6.88], [3.15, 3.6, 4.9], [7.95, 1.62, 7.74], [9.87, 0.17, 5.92], [5.95, 4.38, 5.64], [4.89, 3.92, 0.8], [10.05, 4.88, 3.17], [7.51, 7.22, 9.83], [7.68, 4.69, 1.19], [0.98, 5.42, 5.87], [5.24, 8.27, 1.97], [2.87, 5.28, 2.49], [3.8, 5.42, 9.58], [1.08, 9.37, 3.61], [7.36, 1.78, 5.35], [9.09, 2.25, 2.11], [4.35, 8.49, 9.5], [6.37, 9.92, 0.06], [3.68, 2.26, 2.48], [9.39, 0.62, 10.02], [3.77, 1.42, 9.68], [2.94, 7.39, 7.51], [1.44, 0.67, 1.29], [1.56, 9.91, 8.69], [3.5, 7.91, 4.43], [9.37, 7.54, 4.76], [8.22, 8.53, 7.39], [8.06, 7.13, 2.3], [9.1, 3.43, 9.48], [1.02, 5.38, 0.41], [6.41, 2.91, 3.11], [0.96, 5.22, 8.25]], "Zr": [[5.91, 9.83, 6.42], [1.4, 2.41, 7.79]]}}, "density": {"method": "The volume that VASP's r²SCAN+rVV10 gave after the learned potential's quench.", "known_error": "It was 4% from the measured density (root mean square) in 45 oxide glasses and dense films.", "g_per_cm3": 3.25}, "thermal_conductivity": {"method": "Calculated by the harmonic theory of Allen and Feldman, in r²SCAN+rVV10 without spin, by our plane-wave PAW DFT code. That relaxed the cell's atoms again at its volume, to 0.003 eV/Å, and found its force constants by perturbation theory, at 500 eV and Γ. They were interpolated to 4×4×4 wavevectors, with the long-ranged forces of the Born charges. A mode's diffusivity sums its couplings to the others by the heat flux, and we gave that sum's delta function a Gaussian's standard deviation of 1.9 meV, which is four spacings of the lower half of the modes. The modes have Bose–Einstein statistics, and the structure is frozen at every temperature. Anharmonicity, the long free paths of sound waves, any electrons' heat and a film's interfaces are left out.", "known_error": "It usually reads low, and it failed its check on films. For about 55 bulk oxide glasses at room temperature, it gave a median 0.8 of the measured value, and 0.65 to 1.1 for eight in ten. About a quarter of those were measured as diffusivities, which we multiplied by our own heat capacities. For 19 oxide and nitride films the median was 0.8 too, but that range was 0.5 to 1.6, and it predicted the changes between one laboratory's films no better than assuming none. In–Zn and In–Ga–Zn oxides read 0.45 to 0.75, and no oxide of Hf or Zr could be checked. Other temperatures are nearly unchecked, and the cold values can be much lower still, as Si₃N₄'s was at 100 K.", "cautions": ["Some of these results are doubtful; see the notes after them."], "at_300_k_w_per_m_k": 1.4, "along_x_y_and_z_at_300_k_w_per_m_k": [1.38, 1.35, 1.46], "by_temperature_w_per_m_k": {"100 K": 0.463, "150 K": 0.786, "200 K": 1.05, "250 K": 1.25, "300 K": 1.4, "400 K": 1.6, "500 K": 1.73, "600 K": 1.81}, "notes_on_the_results": {"cautions": ["In this cell, halving or doubling the Gaussian changes the value at 100 K by 14%."]}}, "dielectric_response": {"method": "Perturbation theory in r²SCAN+rVV10 by our DFT code, on a shifted 2×2×2 mesh, with the ions' part from the harmonic modes at Γ. One soft mode can dominate that part in a cell.", "known_error": "These weren't themselves checked against measurements. In 356 oxide cells both constants were a median 2% above those of a method in VASP, whose static constant erred by about 25% against measured oxides. That one was 1.6 to 1.8 times too high for five of nine films with much La or Zr, and only 0.4 to 0.6 of the four highest measured constants, those of Nb₂O₅, SrTa₂O₆, LaLuO₃ and a bismuth borate.", "electronic_dielectric_constant": 4.3, "static_dielectric_constant": 9.29, "mean_born_charges_e": {"N": -2.51, "O": -2.16, "Si": 3.33, "Zr": 4.26}}, "run_times": ["r²SCAN+rVV10 relaxation, perturbation theory with a field and Allen–Feldman sums in our DFT code (99 atoms): 353 s on 16 vCPUs (AMD EPYC)."]}